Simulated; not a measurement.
{"formula": "C14H12ClIN2O4", "space_group": "P-1", "property": "electric field gradients and quadrupole couplings", "method": {"name": "r²SCAN+rVV10", "program": "dft", "known_error": "In our tests on 74 crystals, 83 quadrupole couplings of various elements lay typically 10% from the measured ones, and within 25% four times in five, though small ones can be far off."}, "notes": ["The gradients are for atoms at rest. Vzz is the tensor's principal value of largest size. A coupling is the size of eQVzz/h, for the isotope's tabulated quadrupole moment Q (Stone, IAEA, INDC(NDS)-0833, 2021). A site's number counts its element's sites in the structure's order.", "Spin–orbit coupling is left out, which can move the gradients at and beside I. In our tests it moved some heavy elements' by next to nothing, and Bi's in Bi₂Se₃ by over half.", "Our tests had no ²H, and no ¹⁴N in a molecule. Where water or a CH₃, NH₃ or NH₄ group turns, a measured coupling is an average, and can be far smaller.", "The remaining notes are on the crystal's structure and ground state.", "In a crystal of molecules, the gap in r²SCAN+rVV10 was typically 35 to 45% narrower than by G₀W₀ in our tests."], "caution": "Some of these results are doubtful; see the notes after them.", "values": {"sites": {"C1": {"Vzz_1e21_V_per_m2": 0.6, "asymmetry": 0.03}, "C2": {"Vzz_1e21_V_per_m2": 1.03, "asymmetry": 0.88}, "C3": {"Vzz_1e21_V_per_m2": -2.95, "asymmetry": 1.0}, "C4": {"Vzz_1e21_V_per_m2": 2.98, "asymmetry": 0.96}, "C5": {"Vzz_1e21_V_per_m2": 1.74, "asymmetry": 0.91}, "C6": {"Vzz_1e21_V_per_m2": 5.08, "asymmetry": 0.05}, "C7": {"Vzz_1e21_V_per_m2": 1.23, "asymmetry": 0.11}, "C8": {"Vzz_1e21_V_per_m2": 2.88, "asymmetry": 0.25}, "C9": {"Vzz_1e21_V_per_m2": 2.73, "asymmetry": 0.08}, "C10": {"Vzz_1e21_V_per_m2": 2.61, "asymmetry": 0.03}, "C11": {"Vzz_1e21_V_per_m2": -2.66, "asymmetry": 0.85}, "C12": {"Vzz_1e21_V_per_m2": 5.01, "asymmetry": 0.12}, "C13": {"Vzz_1e21_V_per_m2": -3.28, "asymmetry": 0.8}, "C14": {"Vzz_1e21_V_per_m2": 2.86, "asymmetry": 0.18}, "H1": {"Vzz_1e21_V_per_m2": 2.72, "asymmetry": 0.08, "isotope": "2H", "quadrupole_coupling_size_MHz": 0.188, "highest_NQR_line_MHz": 0.145}, "H2": {"Vzz_1e21_V_per_m2": 2.84, "asymmetry": 0.05, "isotope": "2H", "quadrupole_coupling_size_MHz": 0.196, "highest_NQR_line_MHz": 0.15}, "H3": {"Vzz_1e21_V_per_m2": 2.75, "asymmetry": 0.08, "isotope": "2H", "quadrupole_coupling_size_MHz": 0.19, "highest_NQR_line_MHz": 0.147}, "H4": {"Vzz_1e21_V_per_m2": 2.83, "asymmetry": 0.07, "isotope": "2H", "quadrupole_coupling_size_MHz": 0.195, "highest_NQR_line_MHz": 0.15}, "H5": {"Vzz_1e21_V_per_m2": 2.8, "asymmetry": 0.03, "isotope": "2H", "quadrupole_coupling_size_MHz": 0.194, "highest_NQR_line_MHz": 0.147}, "H6": {"Vzz_1e21_V_per_m2": 2.89, "asymmetry": 0.07, "isotope": "2H", "quadrupole_coupling_size_MHz": 0.199, "highest_NQR_line_MHz": 0.153}, "H7": {"Vzz_1e21_V_per_m2": 2.66, "asymmetry": 0.04, "isotope": "2H", "quadrupole_coupling_size_MHz": 0.184, "highest_NQR_line_MHz": 0.139}, "H8": {"Vzz_1e21_V_per_m2": 2.79, "asymmetry": 0.1, "isotope": "2H", "quadrupole_coupling_size_MHz": 0.193, "highest_NQR_line_MHz": 0.149}, "H9": {"Vzz_1e21_V_per_m2": 2.72, "asymmetry": 0.1, "isotope": "2H", "quadrupole_coupling_size_MHz": 0.188, "highest_NQR_line_MHz": 0.146}, "H10": {"Vzz_1e21_V_per_m2": 2.75, "asymmetry": 0.09, "isotope": "2H", "quadrupole_coupling_size_MHz": 0.19, "highest_NQR_line_MHz": 0.147}, "H11": {"Vzz_1e21_V_per_m2": 2.87, "asymmetry": 0.06, "isotope": "2H", "quadrupole_coupling_size_MHz": 0.198, "highest_NQR_line_MHz": 0.152}, "H12": {"Vzz_1e21_V_per_m2": 2.75, "asymmetry": 0.09, "isotope": "2H", "quadrupole_coupling_size_MHz": 0.19, "highest_NQR_line_MHz": 0.147}, "O1": {"Vzz_1e21_V_per_m2": 15.4, "asymmetry": 0.41, "isotope": "17O", "quadrupole_coupling_size_MHz": 9.53, "highest_NQR_line_MHz": 2.77}, "O2": {"Vzz_1e21_V_per_m2": -14.9, "asymmetry": 0.01, "isotope": "17O", "quadrupole_coupling_size_MHz": 9.24, "highest_NQR_line_MHz": 2.77}, "O3": {"Vzz_1e21_V_per_m2": -15.0, "asymmetry": 0.01, "isotope": "17O", "quadrupole_coupling_size_MHz": 9.31, "highest_NQR_line_MHz": 2.79}, "O4": {"Vzz_1e21_V_per_m2": 15.5, "asymmetry": 0.41, "isotope": "17O", "quadrupole_coupling_size_MHz": 9.62, "highest_NQR_line_MHz": 2.8}, "N1": {"Vzz_1e21_V_per_m2": -9.21, "asymmetry": 0.68, "isotope": "14N", "quadrupole_coupling_size_MHz": 4.55, "highest_NQR_line_MHz": 4.19}, "N2": {"Vzz_1e21_V_per_m2": -6.95, "asymmetry": 0.44, "isotope": "14N", "quadrupole_coupling_size_MHz": 3.43, "highest_NQR_line_MHz": 2.95}, "I": {"Vzz_1e21_V_per_m2": 125, "asymmetry": 0.09, "isotope": "127I", "quadrupole_coupling_size_MHz": 2072, "highest_NQR_line_MHz": 621}, "Cl": {"Vzz_1e21_V_per_m2": 35.1, "asymmetry": 0.18, "Vzz_axis": "towards a neighbouring C", "isotope": "35Cl", "quadrupole_coupling_size_MHz": 69.3, "highest_NQR_line_MHz": 34.9}}}, "structure": {"cell": {"a": 8.235, "b": 9.741, "c": 10.078, "alpha": 111.16, "beta": 97.46, "gamma": 93.69}, "sites": [["C", "2i", -0.0004, 0.2768, 0.4454], ["C", "2i", 0.0176, 0.6876, 0.6797], ["C", "2i", 0.0977, 0.4097, 0.2826], ["C", "2i", 0.1356, 0.3182, 0.5675], ["C", "2i", 0.1477, 0.8083, 0.5687], ["C", "2i", 0.1703, 0.4872, 0.1025], ["C", "2i", 0.233, 0.1249, 0.8654], ["C", "2i", 0.3075, 0.9179, 0.1113], ["C", "2i", 0.3107, 0.0679, 0.1925], ["C", "2i", 0.3906, 0.0584, 0.8441], ["C", "2i", 0.3946, 0.9085, 0.7622], ["C", "2i", 0.422, 0.3648, 0.6398], ["C", "2i", 0.4555, 0.8575, 0.0954], ["C", "2i", 0.4605, 0.1558, 0.2568], ["H", "2i", 0.1409, 0.6001, 0.1532], ["H", "2i", 0.1266, 0.0402, 0.8271], ["H", "2i", 0.1431, 0.4494, -0.0143], ["H", "2i", 0.1925, 0.8471, 0.059], ["H", "2i", 0.2347, 0.1889, 0.9795], ["H", "2i", 0.196, 0.116, 0.206], ["H", "2i", 0.2158, 0.2012, 0.8088], ["H", "2i", 0.2996, 0.4822, 0.1376], ["H", "2i", 0.4066, 0.473, 0.7177], ["H", "2i", 0.4328, 0.2857, 0.6933], ["H", "2i", 0.4652, 0.2726, 0.3214], ["H", "2i", 0.4704, 0.6279, 0.4102], ["O", "2i", 0.0675, 0.3879, 0.1425], ["O", "2i", 0.1161, 0.3494, 0.692], ["O", "2i", 0.2073, 0.4977, 0.3691], ["O", "2i", 0.2824, 0.315, 0.5252], ["N", "2i", 0.1632, 0.746, 0.7635], ["N", "2i", 0.2406, 0.8186, 0.6942], ["I", "2i", 0.226, 0.9124, 0.4392], ["Cl", "2i", 0.4481, 0.6692, 0.9981]], "relaxed_in": "r²SCAN+rVV10", "starting_structure": "a measured one from the Crystallography Open Database"}, "ground_state": {"method": "r²SCAN+rVV10", "program": "dft", "energy_above_hull_meV_per_atom": 316, "magnetic_order": "none"}, "notes_on_the_results": {"notes": ["By Löwdin's projections, Cl's p orbital along the axis of Vzz holds 1.27 electrons, and the two across it 1.93 each on average. These counts move charge from anions to cations, so they compare only between sites with like neighbours, and to about 0.03 electron. In our tests such counts followed large changes of a gradient, but not always those of about 10%.", "Where the asymmetry is near 1, Vzz's sign and axis say little.", "The remaining notes are on the crystal's structure and ground state.", "Its volume ends 6% smaller than in the measured structure from which it began. The calculation leaves out thermal and zero-point expansion."]}, "run_times": {"this_property": ["r²SCAN+rVV10 single point with electric field gradients (68 atoms, 60 k-points): 57 s on 16 vCPUs (Intel Xeon).", "r²SCAN+rVV10 single point (68 atoms, 60 k-points): 79 s on 16 vCPUs (Intel Xeon).", "Together these used 36 vCPU-minutes."]}}